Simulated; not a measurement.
{"material": "amorphous Ni₅₀B₄₀Ta₁₀", "nominal_atomic_percent": {"B": 40.0, "Ni": 50.0, "Ta": 10.0}, "how_its_cells_were_made": "The learned potential PET-MAD-S 1.6 cooled 6 melts of about 100 atoms (starting temperature 3000 to 3700 K) at 81 to 100 K/ps, with its pressure corrected to DFT's, to 45% of their starting temperature, and then to 300 K in a few ps. VASP, in r²SCAN at one k-point, without spin, then relaxed each glass's atoms and volume at 0 K. So fast a quench leaves more disorder than a real glass has, and the composition may really crystallise or unmix.", "cells": 6, "density": {"method": "The volume that VASP's r²SCAN gave after the learned potential's quench.", "known_error": "Against 31 measured amorphous metals it was 3% high on average, and its root-mean-square error in a change was 9%.", "g_per_cm3": 9.17}, "resistivity": {"method": "Calculated by the Kubo–Greenwood formula, in r²SCAN without spin, by our plane-wave PAW DFT code, at 500 eV on a shifted 3×3×3 mesh. The formula's delta function is broadened to a half-width of 0.1 eV at 1/e of its height. The cells' conductivities are averaged over the axes and then over the cells. The structure is VASP's relaxed one, with no thermal motion, so the temperature enters only by the Fermi function. Spin–orbit coupling, localisation beyond the cell, and a real sample's impurities, voids and surfaces are left out.", "known_error": "It narrowly missed our bar on 93 measured amorphous metals with under 40% of Mn, Fe and Co. It was about 10% low on average, and the root-mean-square error of the logarithm was 26% (32% among films), against 53% for one constant. By a split made afterwards, the 71 that are based on transition metals give 21% against 28%, with 83% of clearly different pairs in the right order, where our bar is 85%. All ten that measure over 300 µΩ cm came out at 0.4 to 0.7 of that. Only one of the 93 held nitrogen, and none was a boride or phosphide of an early transition metal.", "numerical_tests": "In tests on other cells, a 4×4×4 mesh moved seven resistivities by −2 to +7%. In PBEsol, 200 atoms moved three glasses' by about 1%, and raised a better conductor's by 19%. Our own sum on VASP's matrix elements agreed within 3% in three cells, in r²SCAN and PBEsol.", "at_300_k_microohm_cm": 178.0, "its_standard_error_over_the_cells": 4.0, "by_cell_microohm_cm": {"1": 178.0, "2": 168.0, "3": 175.0, "4": 182.0, "5": 172.0, "6": 193.0}, "at_other_broadenings_microohm_cm": {"0.05 eV": 199.0, "0.2 eV": 173.0, "0.4 eV": 173.0}, "notes_on_the_results": {"cautions": ["Among the checked alloys that were calculated at 100 to 200 µΩ cm, one constant did as well as this method (22%), so a small difference from another such alloy may not be real."]}}, "thermal_conductivity": {"method": "The electrons' part is from the same Kubo–Greenwood sums, in r²SCAN without spin, by our plane-wave PAW DFT code. The vibrations' part is by the harmonic theory of Allen and Feldman, in r²SCAN without spin, by our plane-wave PAW DFT code. That relaxed the atoms of cells 1 and 2 again, and found the force constants by perturbation theory, at 500 eV and Γ with the levels smeared by 0.2 eV. They were interpolated to 4×4×4 wavevectors, and the theory's delta function was given a standard deviation of 0.85 to 0.86 meV. The structure is frozen at every temperature. Anharmonicity and the long free paths of sound waves are left out.", "known_error": "It failed our check on 17 totals from laboratories, with a root-mean-square error of the logarithm of 44%, against 42% for a guess from one resistivity for all. Without one paper's three Fe–Sn films, whose values are indirect, those are 27 and 39%. By a split made afterwards, the seven non-magnetic ones, all bulk glasses of Zr or Pd, give 9 and 15%, but are too few to judge by. The electrons' part has the resistivity's error. In five non-magnetic glasses the vibrations' part was 0.4 to 0.8 of what the measured total leaves after the Wiedemann–Franz law. Only room temperature was compared.", "total_at_300_k_w_per_m_k": 4.75, "electrons_part_at_300_k_w_per_m_k": 4.1, "their_lorenz_number_v2_per_k2": 2.43e-08, "vibrations_part_at_300_k_w_per_m_k": 0.65, "total_by_temperature_w_per_m_k": {"100 K": 1.82, "150 K": 2.61, "200 K": 3.35, "250 K": 4.06, "300 K": 4.75, "400 K": 6.1, "500 K": 7.44, "600 K": 8.78}}, "thermopower": {"method": "The same Kubo–Greenwood sums, in r²SCAN without spin, by our plane-wave PAW DFT code.", "known_error": "It isn't converged in the mesh or the broadening, and halving or doubling that flipped its sign in about a third of 270 alloys. In three papers' nine glasses, eight of them based on Ca or Ga, its sign was right, and its root-mean-square error was 4 µV/K, against 6 for guessing zero. It didn't follow their changes with composition.", "at_300_k_microvolt_per_k": 2.0, "its_standard_error_over_the_cells": 2.0, "at_other_broadenings_microvolt_per_k": {"0.05 eV": -4.6, "0.2 eV": 1.5}}, "density_of_states": {"method": "Our sums over the same levels, in r²SCAN without spin, by our plane-wave PAW DFT code, each broadened by exp(−x²/s²) with s = 0.15 eV, and counting both spins.", "known_error": "It wasn't checked against measurements. A measured Sommerfeld coefficient is larger than the bare one, by the electrons' coupling to vibrations and spins.", "at_the_fermi_level_per_ev_and_atom": 0.45, "bare_sommerfeld_coefficient_mj_per_k2_and_mole_of_atoms": 1.1, "by_depth_below_the_fermi_level_per_ev_and_atom": {"0.5 eV": 0.65, "1 eV": 1.04, "1.5 eV": 1.34, "2 eV": 1.29, "2.5 eV": 1.21, "3 eV": 1.24, "3.5 eV": 1.17, "4 eV": 0.92, "4.5 eV": 0.79, "5 eV": 0.6, "5.5 eV": 0.43, "6 eV": 0.34, "6.5 eV": 0.29, "7 eV": 0.24, "7.5 eV": 0.19, "8 eV": 0.18}}, "thermodynamics": {"method": "Our harmonic sums over the modes of cells 1 and 2, in r²SCAN without spin, by our plane-wave PAW DFT code, at constant volume and with no part for electrons or spins.", "known_error": "They weren't checked against measurements. They leave out anharmonicity, expansion, the glass transition and the configurational entropy.", "heat_capacity_j_per_g_k": {"100 K": 0.181, "150 K": 0.261, "200 K": 0.317, "250 K": 0.357, "300 K": 0.385, "400 K": 0.42, "500 K": 0.439, "600 K": 0.451}, "vibrational_entropy_at_300_k_j_per_k_and_mole_of_atoms": 22.3, "zero_point_energy_mev_per_atom": 60.1}, "run_times": ["r²SCAN ground state and Kubo–Greenwood sums in our DFT code, 6 runs (100 atoms): 122 to 140 s each on 16 vCPUs (AMD EPYC).", "r²SCAN relaxation, perturbation theory and Allen–Feldman sums in our DFT code, 2 runs (100 atoms): 343 to 400 s each on 16 vCPUs (AMD EPYC)."]}